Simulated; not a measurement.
{"formula": "Na2ZnGe2Se6", "space_group": "I4/mcm", "property": "the gap and the moments in a hybrid functional", "method": {"name": "a hybrid functional, starting from the crystal as relaxed in r²SCAN+rVV10", "program": "dft", "settings": {"hybrid": "r2SCANh"}, "run_in": "r²SCANh", "as_run": ["The DFT code calculated the crystal as relaxed in r²SCAN+rVV10, with no atom moved, in r²SCANh, which has 10% exact exchange at every range, with the rest of exchange and correlation from r²SCAN."], "in_general": "Bands and any moments are made self-consistent in the hybrid from the ground state's magnetic order, with atoms held and without spin–orbit coupling. The less a crystal screens, the more exact exchange it needs. In our tests against 125 nonmagnetic solids' measured gaps, HSE06 was mostly nearer where PBE0 gave under 5 eV, which averaged 0.5 too wide. PBE0 was nearer above. Beyond 6.5 eV both fell short. The DFT code gives the levels and the moments, and our own scripts find the band edges among them."}, "notes": ["The DFT code calculated the crystal as relaxed in r²SCAN+rVV10, with no atom moved, in r²SCANh, which has 10% exact exchange at every range, with the rest of exchange and correlation from r²SCAN."], "values": {"band_gap_by_r²SCANh_in_eV": 2.22}, "structure": {"cell": {"a": 7.745, "c": 18.72}, "sites": [["Na", "8f", 0, 0, 0.1163], ["Zn", "4b", 0, 0.5, 0.25], ["Ge", "8g", 0, 0.5, 0.0857], ["Se", "8h", 0.164, 0.664, 0], ["Se", "16l", 0.1691, 0.6691, 0.3379]], "relaxed_in": "r²SCAN+rVV10", "starting_structure": "a measured one from the Crystallography Open Database"}, "notes_on_the_results": {"notes": ["Band gap (r²SCANh): 2.22 eV, indirect, from a point near k = (0.22, 0.22, 0) to the zone-boundary point k = (0, 0, 1). The least direct gap is 2.36 eV, at the zone-boundary point k = (0, 0, 1). r²SCAN+rVV10's own gap is 1.62 eV, and its least direct gap is 1.74 eV. Here k is in the reciprocal axes of the conventional cell."]}, "run_times": {"this_calculation": ["r²SCANh single point with band energies (22 atoms, 3×3×3 k-mesh, bands at 7 k-points): 1.8 min on 16 vCPUs (Intel Xeon)."]}}